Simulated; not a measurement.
{"title": "On amorphous ZrF₄, one Zr atom takes 3 I in exchange for the surface's halide", "sort": "ligand exchange", "process": "A model of a step in thermal atomic layer etching. Materials and reagents are varied systematically, so this pair needn't be a known or workable etch.", "surface": "amorphous ZrF₄. The reacting atom is one of the top Zr atoms, chosen for its low coordination. It starts with 6 F as neighbours, of which 1 F is terminal.", "notation": "Each energy is that of its equation's right side less the left, so it's negative where energy is released. What isn't in square brackets is a gas.", "series": [{"series": "On fluorides and fluorinated surfaces, a metal atom takes 3 I in exchange for the surface's halide", "what_changes": "the surface", "here": "amorphous ZrF₄"}, {"series": "On surfaces of ZrF₄, a metal atom takes 3 I in exchange for the surface's halide", "what_changes": "the face or the site", "here": "amorphous ZrF₄"}, {"series": "On amorphous ZrF₄, one Zr atom takes 3 of an anionic ligand in exchange for the surface's halide", "what_changes": "the ligand", "here": "I"}, {"series": "On amorphous ZrF₄, one Zr atom takes one I after another", "what_changes": "their number", "here": 3}], "method": {"slab": "The slab is the lowest of 16 melts that were quenched within about 25 ps by the learned potential PET-MAD with D3(BJ). Both its sides were relaxed in r²SCAN+rVV10 before its lowest atoms were held. For this record DFT relaxed all but the 29 held atoms of the slab's 105 (Zr₂₁F₈₄), in a periodic cell of 11.80 by 11.80 Å at 90° (1.39 nm²) that is 32.5 Å high.", "dft": "Plane-wave PAW DFT in our DFT code, with a cutoff of 570 eV (around which the plane waves fade out), the Γ point alone, Gaussian smearing of 0.02 eV and a dipole correction. Each gas is one molecule in a box, at the same cutoff. Structures were converged on r²SCAN+rVV10's own forces, to 0.03 eV/Å unless a doubt says otherwise, by our optimiser, in which a learned potential only chooses the next point. Each energy is then a single point with a search for lower electronic states, magnetic ones included. The values in HSE06-D3(BJ), rev-vdW-DF2, RPBE and ωB97M-V are such single points on r²SCAN+rVV10's structures, and not those methods' own minima or saddles. RPBE has no dispersion term, so can put a state that dispersion binds, as it does a large adsorbed molecule, far too high.", "search": "Each changed surface was searched with the potential PET-MAD-S 1.6, learned from r²SCAN without spin, with D3(BJ) added, in 432 to 624 relaxations from random starts, short hot dynamics, ligands placed anew and hops of anions. Only forms in which every ligand is whole and bonded to the reacting atom, and no other metal atom has moved by over 1.6 Å, were counted. Those counts include a deeper search, from new starts and with more moves of anions, for the surface with 2 I on its Zr atom and 2 F fewer, the surface with 3 I on its Zr atom and 3 F fewer and the surface without its Zr atom and 4 F. More starts were then made from these states' forms and their relatives' (with other ligands, or more or fewer, on this slab or a like one), and most were first relaxed and ranked with a second learned potential. Such a start led DFT to the given form of [the surface with 3 I on its Zr atom and 3 F fewer]. This record's counts and times leave out that ranking, and the starts that weren't kept. Molecules' shapes and spins were searched with the learned potential OrbMol-v2. DFT relaxed the lowest one or few of each, and its own lowest is given. A lower form may exist."}, "known_errors": ["This sort missed our check against the temperatures at which chlorosilanes and TiCl₄ begin to etch fluoride powders, which tests only an order. Over 17 cases, the energy of an atom's whole removal from one flat face in r²SCAN+rVV10 put 28 of 38 like pairs (74%) in the measured order, where the mark was 75% and chance gives 50%. Those cases rest on seven slabs, and no other ligand or sort of surface was tested.", "Those repeats were made without any deeper search. On halides, slabs with 1.5 to 2.1 times the atoms changed 12 cases' energies by 0.076 eV on average (2.1% of their mean size), and by at most 0.22. VASP, on the same structures and where it found the same total moments, changed 26 cases' energies by 0.035 eV on average (1.3% of their mean size), and by at most 0.18. A finer k-mesh changed 24 cases' energies by 0.007 eV on average (0.2% of their mean size), and by at most 0.08.", "With two or more ligands on the atom, one search alone can miss a far lower form. ", "Molecules and crystals passed our check of the changes between like cases, against measured or tabulated enthalpies, which include the vibrations that these energies lack. r²SCAN+rVV10's mean errors, with their shares of the enthalpies' mean size, were 0.17 eV (5%) for 19 sublimations of halides, 0.10 eV (9%) for 13 gaseous dimers and adducts, 0.31 eV (33%) for 9 gas reactions that each exchange two to four F for Cl (half of it from InF₃ alone) and 0.33 eV (35%) for 4 reactions that form gaseous acetylacetonates. In the first two groups its values mostly lie above the enthalpies. On r²SCAN+rVV10's structures the four shares were 4, 8, 50 and 52% in HSE06-D3(BJ); 11, 10, 39 and 46% in rev-vdW-DF2; 43, 42, 41 and 53% in RPBE; 4, 5, 35 and 24% in ωB97M-V.", "Energies are electronic ones, extrapolated to no smearing, with no zero-point, thermal or entropy terms and no spin–orbit coupling. They hold for this slab and coverage, and the slab's size wasn't varied for this case.", "These are differences between minima. No barrier was calculated, nor any decomposition of the ligands, and each gas is the one written molecule, though some would condense or form larger ones."], "doubts": ["An amorphous surface has many unlike sites, and this is one site of one small model."], "values": [{"quantity": "energy to take up the last ligand from its acid", "definition": "[the surface with 2 I on its Zr atom and 2 F fewer] + HI → [the surface with 3 I on its Zr atom and 3 F fewer] + HF", "eV": {"r²SCAN+rVV10": 0.72, "HSE06-D3(BJ)": 0.51, "rev-vdW-DF2": 0.58, "RPBE": 0.38, "ωB97M-V": 0.82}, "agreement": "The 4 methods with dispersion agree on the sign, and span 0.31 eV, or 43% of r²SCAN+rVV10's value. RPBE, without dispersion, has the same sign as r²SCAN+rVV10."}, {"quantity": "energy for the atom to leave with its ligands", "definition": "[the surface with 3 I on its Zr atom and 3 F fewer] → [the surface without its Zr atom and 4 F] + ZrFI₃", "eV": {"r²SCAN+rVV10": 2.02, "HSE06-D3(BJ)": 2.19, "rev-vdW-DF2": 1.65, "ωB97M-V": 2.03}}, {"quantity": "energy for the atom to leave as its plain halide", "definition": "[the starting surface] → [the surface without its Zr atom and 4 F] + ZrF₄", "eV": {"r²SCAN+rVV10": 2.97, "HSE06-D3(BJ)": 2.73, "rev-vdW-DF2": 2.39, "ωB97M-V": 2.97}}, {"quantity": "energy of the whole removal from this site", "definition": "[the starting surface] + 3 HI → [the surface without its Zr atom and 4 F] + ZrFI₃ + 3 HF", "eV": {"r²SCAN+rVV10": 3.86, "HSE06-D3(BJ)": 3.35, "rev-vdW-DF2": 3.43, "ωB97M-V": 4.03}}, {"quantity": "energy to take up the last ligand from another reagent", "definition": "[the surface with 2 I on its Zr atom and 2 F fewer] + SiI₄ → [the surface with 3 I on its Zr atom and 3 F fewer] + SiFI₃", "eV": {"r²SCAN+rVV10": 0.14, "HSE06-D3(BJ)": 0.13, "rev-vdW-DF2": 0.08, "RPBE": -0.1, "ωB97M-V": 0.24}, "agreement": "The 4 methods with dispersion agree on the sign, and span 0.16 eV, or 114% of r²SCAN+rVV10's value. RPBE, without dispersion, has the opposite sign to r²SCAN+rVV10."}, {"quantity": "energy of the whole removal from this site by that reagent", "definition": "[the starting surface] + 3 SiI₄ → [the surface without its Zr atom and 4 F] + ZrFI₃ + 3 SiFI₃", "eV": {"r²SCAN+rVV10": 2.14, "HSE06-D3(BJ)": 2.23, "rev-vdW-DF2": 1.92, "ωB97M-V": 2.31}}], "notes": ["In the search for the surface with 2 I on its Zr atom and 2 F fewer, the learned potential met a form 0.85 eV below its own lowest, in which a ligand broke up or bonded to another atom than a metal's, and which DFT didn't calculate. That potential is unreliable where electrons pass to such a metal: it put a hydride on ZrF₄ 2.2 eV lower with its H moved to an F, which in r²SCAN+rVV10 is 2.7 eV higher.", "With 2 I, a form with a ligand on a neighbouring atom may lie lower.", "In the search for the surface with 3 I on its Zr atom and 3 F fewer, the learned potential met a form 1.01 eV below the given one, in which a ligand broke up or bonded to another atom than a metal's, and which DFT didn't calculate. That potential is unreliable where electrons pass to such a metal: it put a hydride on ZrF₄ 2.2 eV lower with its H moved to an F, which in r²SCAN+rVV10 is 2.7 eV higher.", "With 3 I, a form with a ligand on a neighbouring atom may lie lower.", "With 3 I, the Zr atom has moved 2.6 Å from its site."], "states": {"about": "All of these are r²SCAN+rVV10's, unless a key names another method. An atom's number is its place in the cell, and a bonded neighbour is any atom within about 1.3 times the sum of the covalent radii. A slab's gap and edges are those of the whole thin slab at its k-points, surface states and underside included, so they aren't the material's own. Where a molecule has no bound empty level, its LUMO is a state of its box. The dipole is the whole cell's, and is positive where its positive end is on top. Numbers differ from state to state. Positions are those of the reacting atom, its ligands and their bonded neighbours, or of the atoms around a vacancy, with the vacuum along +z.", "each": [{"state": "the starting surface", "formula": "Zr₂₁F₈₄", "bonded_neighbours_Å": {"Zr91": "F26 1.87, F61 2.02, F31 2.03, F56 2.04, F35 2.05, F71 2.12"}, "bonds_that_tie_it_to_the_surface_Å": {"Zr91": [2.02, 2.03, 2.04, 2.05, 2.12]}, "bader_charges_e": {"Zr91": 2.89}, "gap_eV": {"r²SCAN+rVV10": 5.57, "HSE06-D3(BJ)": 7.06}, "band_edges_from_the_vacuum_eV": {"r²SCAN+rVV10": {"highest_filled": -10.66, "lowest_empty": -5.09}, "HSE06-D3(BJ)": {"highest_filled": -11.84, "lowest_empty": -4.78}}, "dipole_e_Å": -0.31, "positions_Å": "F26 0.28 5.49 17.56; F31 -1.58 5.10 15.17; F35 2.39 5.20 15.39; F56 0.40 7.38 15.39; F61 0.55 3.36 15.47; F71 0.56 5.50 13.59; Zr91 0.37 5.36 15.69"}, {"state": "the surface with 2 I on its Zr atom and 2 F fewer", "formula": "Zr₂₁I₂F₈₂", "other_starts_relaxed_by_dft_lie_higher_by_eV": [0.15, 0.42], "bonded_neighbours_Å": {"Zr89": "F30 2.02, F34 2.05, F69 2.10, F55 2.15, F26 2.27, I105 2.74, I104 3.09"}, "bonds_that_tie_it_to_the_surface_Å": {"Zr89": [2.02, 2.05, 2.1, 2.15, 2.27]}, "ligands'_bonds_to_metal_atoms_Å": ["I: I104–Zr89 3.09, I104–Zr103 2.91", "I: I105–Zr89 2.74"], "rise_from_its_starting_place_Å": -0.1, "bader_charges_e": {"Zr89": 2.62, "I104": -0.48, "I105": -0.46, "sum over the ligands": -0.94}, "gap_eV": {"r²SCAN+rVV10": 2.49, "HSE06-D3(BJ)": 3.25}, "dipole_e_Å": -0.09}, {"state": "the surface with 3 I on its Zr atom and 3 F fewer", "formula": "Zr₂₁I₃F₈₁", "other_starts_relaxed_by_dft_lie_higher_by_eV": [0.05, 0.1, 0.21, 0.45, 0.71], "bonded_neighbours_Å": {"Zr88": "F55 2.04, F34 2.12, F41 2.21, I104 2.68, I105 2.70, I103 2.99"}, "bonds_that_tie_it_to_the_surface_Å": {"Zr88": [2.04, 2.12, 2.21]}, "ligands'_bonds_to_metal_atoms_Å": ["I: I103–Zr88 2.99, I103–Zr92 2.90", "I: I104–Zr88 2.68", "I: I105–Zr88 2.70"], "rise_from_its_starting_place_Å": 0.77, "bader_charges_e": {"Zr88": 2.37, "I103": -0.49, "I104": -0.43, "I105": -0.46, "sum over the ligands": -1.38}, "gap_eV": {"r²SCAN+rVV10": 2.7, "HSE06-D3(BJ)": 3.43}, "band_edges_from_the_vacuum_eV": {"r²SCAN+rVV10": {"highest_filled": -7.27, "lowest_empty": -4.56}, "HSE06-D3(BJ)": {"highest_filled": -7.66, "lowest_empty": -4.23}}, "dipole_e_Å": 0.03, "positions_Å": "F34 2.94 5.42 14.79; F41 3.96 7.75 15.19; F55 1.13 7.59 15.31; Zr88 2.53 6.64 16.47; Zr92 4.68 4.32 14.39; I103 5.02 5.14 17.16; I104 0.79 4.93 17.58; I105 2.91 8.54 18.35"}, {"state": "HI", "formula": "HI", "bonded_neighbours_Å": {"H1": "I2 1.61"}, "bader_charges_e": {"H1": -0.06, "I2": 0.06}}, {"state": "HF", "formula": "HF", "bonded_neighbours_Å": {"H1": "F2 0.92"}, "bader_charges_e": {"H1": 0.72, "F2": -0.72}}, {"state": "the surface without its Zr atom and 4 F", "formula": "Zr₂₀F₈₀", "other_starts_relaxed_by_dft_lie_higher_by_eV": [0.04, 0.15, 0.18, 0.2], "bonded_neighbours_Å": {"F26": "Zr81 1.88", "F67": "Zr86 2.07, Zr82 2.27", "Zr81": "F26 1.88, F5 2.03, F22 2.06, F23 2.13, F55 2.13, F24 2.14, F15 2.39", "Zr82": "8 F at 1.87 to 2.27", "Zr86": "8 F at 2.04 to 2.71", "F34": "Zr90 1.88", "Zr100": "F20 1.88, F30 1.91, F47 2.07, F39 2.08, F45 2.10, F68 2.21", "Zr91": "F40 1.86, F33 2.06, F15 2.08, F19 2.12, F18 2.14, F1 2.26, F58 2.27"}, "gap_eV": {"r²SCAN+rVV10": 5.75, "HSE06-D3(BJ)": 7.24}, "dipole_e_Å": -0.05, "positions_Å": "F26 10.08 4.78 15.34; F34 16.35 15.96 15.55; F67 12.20 6.80 13.77; Zr81 9.21 3.91 13.92; Zr82 11.97 9.03 14.14; Zr86 11.76 6.28 11.81; Zr91 7.92 8.02 14.15; Zr100 13.15 12.91 14.83"}, {"state": "ZrFI₃", "formula": "ZrI₃F", "bonded_neighbours_Å": {"Zr1": "F2 1.87, I3 2.70, I5 2.70, I4 2.70"}, "bader_charges_e": {"Zr1": 2.18, "F2": -0.66, "I3": -0.51, "I4": -0.51, "I5": -0.51}, "homo_lumo_gap_eV": {"r²SCAN+rVV10": 3.68, "HSE06-D3(BJ)": 4.3}, "positions_Å": "Zr1 8.28 7.87 7.95; F2 8.00 6.22 8.78; I3 8.28 9.80 9.84; I4 6.31 8.31 6.17; I5 10.67 7.82 6.69"}, {"state": "ZrF₄", "formula": "ZrF₄", "bonded_neighbours_Å": {"Zr1": "F5 1.90, F3 1.90, F2 1.90, F4 1.90"}, "bader_charges_e": {"Zr1": 2.75, "F5": -0.69}}, {"state": "SiI₄", "formula": "SiI₄", "bonded_neighbours_Å": {"Si1": "I5 2.44, I3 2.44, I2 2.44, I4 2.44"}, "bader_charges_e": {"Si1": 2.04, "I5": -0.51}}, {"state": "SiFI₃", "formula": "SiI₃F", "bonded_neighbours_Å": {"Si1": "F2 1.58, I5 2.42, I3 2.42, I4 2.42"}, "bader_charges_e": {"Si1": 2.5, "F2": -0.87, "I5": -0.54}}]}, "run_times": ["r²SCAN+rVV10 relaxation in our DFT code, with the learned potential PET-MAD choosing the steps, 21 runs (100 to 105 atoms): 66 to 453 s each on 16 vCPUs (AMD EPYC, AMD EPYC 9755, Intel Xeon).", "r²SCAN+rVV10 single point in our DFT code, with a search for lower electronic states, 21 runs (100 to 105 atoms): 83 to 688 s each on 16 vCPUs (AMD EPYC, AMD EPYC 9755, Intel Xeon, Intel Xeon 6975P-C, Intel Xeon Platinum 8488C).", "search for low forms with the learned potential PET-MAD and D3(BJ), 10 runs (100 to 105 atoms): 1,279 to 4,433 s each on 16 vCPUs (AMD EPYC, Intel Xeon).", "rev-vdW-DF2 single point in our DFT code, with a search for lower electronic states, 5 runs (100 to 105 atoms): 84 to 153 s each on 16 vCPUs (AMD EPYC, AMD EPYC 9755, Intel Xeon, Intel Xeon Platinum 8488C).", "RPBE single point in our DFT code, with a search for lower electronic states, 5 runs (100 to 105 atoms): 38 to 93 s each on 16 vCPUs (AMD EPYC, AMD EPYC 9755, Intel Xeon, Intel Xeon 6975P-C).", "HSE06-D3(BJ) single point in our DFT code, with a search for lower electronic states, 5 runs (100 to 105 atoms): 17 to 18 s each on one H100.", "ωB97M-V single point in our DFT code, with a search for lower electronic states, 5 runs (100 to 105 atoms): 43 to 83 s each on one H100.", "search for a molecule's low forms with the learned potential OrbMol-v2, 6 runs (2 to 5 atoms): 9 to 16 s each on 8 vCPUs (AMD EPYC, Intel Xeon).", "r²SCAN+rVV10 relaxation of a molecule in our DFT code, with the learned potential OrbMol-v2 choosing the steps, 6 runs (2 to 5 atoms): 12 to 30 s each on 16 vCPUs (AMD EPYC, Intel Xeon).", "r²SCAN+rVV10 single point of a molecule in our DFT code, with a search for lower electronic states, 6 runs (2 to 5 atoms): 32 to 110 s each on 8 vCPUs (AMD EPYC, AMD EPYC 9755).", "rev-vdW-DF2 single point of a molecule in our DFT code, with a search for lower electronic states, 6 runs (2 to 5 atoms): 18 to 56 s each on 8 vCPUs (AMD EPYC, AMD EPYC 9755).", "RPBE single point of a molecule in our DFT code, with a search for lower electronic states, 6 runs (2 to 5 atoms): 9 to 17 s each on 8 vCPUs (AMD EPYC, AMD EPYC 9755).", "HSE06-D3(BJ) single point of a molecule in our DFT code, with a search for lower electronic states, 2 runs (2 atoms): 19 to 23 s each on 8 vCPUs (AMD EPYC).", "ωB97M-V single point of a molecule in our DFT code, with a search for lower electronic states, 2 runs (2 atoms): 66 to 90 s each on 8 vCPUs (AMD EPYC).", "HSE06-D3(BJ) single point of a molecule in our DFT code, with a search for lower electronic states (5 atoms): 64 s on 16 vCPUs (AMD EPYC 9755).", "ωB97M-V single point of a molecule in our DFT code, with a search for lower electronic states (5 atoms): 149 s on 16 vCPUs (AMD EPYC 9755).", "HSE06-D3(BJ) single point of a molecule in our DFT code, with a search for lower electronic states, 3 runs (5 atoms): 11 to 17 s each on one H200.", "ωB97M-V single point of a molecule in our DFT code, with a search for lower electronic states, 3 runs (5 atoms): 14 to 20 s each on one H200."]}